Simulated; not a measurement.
{"formula": "C16H12Cl2CuN2O6", "space_group": "P-1", "property": "Bader charges", "method": {"name": "r²SCAN+rVV10, with Bader's analysis of the density", "program": "our DFT code", "known_error": "In our tests on over 100 crystals, our DFT code's and VASP's mean charges of an element differed by 0.01 e in the median, and by about 0.3 e at most, in perchlorates, where our DFT code's match a calculation with all the electrons."}, "notes": ["Sites are numbered by element in the order of the structure's list, and are given only where an element's atoms differ by 0.05 e or more.", "A Bader charge is not an oxidation state: in a salt it's usually smaller, and in an alloy it also counts how the atoms share the space.", "Our own script averages the atoms' charges, and gives any maximum of the density on a bond between two like atoms of a non-metal or metalloid to those atoms.", "The remaining notes are on the crystal's structure and ground state.", "Without a U, the gap in r²SCAN+rVV10 of a compound with moments on an open d shell can be several times too narrow.", "r²SCAN+rVV10 can choose the wrong magnetic order, or give one to a crystal that really has none."], "structure": {"cell": {"a": 7.073, "b": 9.975, "c": 12.836, "alpha": 67.97, "beta": 71.95, "gamma": 77.86}, "sites": [["N", "2i", 0.2239, 0.3163, 0.2441], ["N", "2i", 0.2306, 0.1029, 0.4379], ["H", "2i", 0.0521, 0.5803, 0.394], ["H", "2i", 0.0942, 0.3031, 0.7666], ["H", "2i", 0.1351, 0.0902, 0.9372], ["H", "2i", 0.1957, 0.5355, 0.161], ["H", "2i", 0.23, 0.5139, 0.9668], ["H", "2i", 0.2848, 0.5482, 0.3798], ["H", "2i", 0.2822, 0.2696, 0.9493], ["H", "2i", 0.2865, 0.811, 0.7323], ["H", "2i", 0.2891, 0.8935, 0.545], ["H", "2i", 0.303, 0.8273, 0.4141], ["H", "2i", 0.3269, -0.0078, 0.0517], ["H", "2i", 0.347, 0.7877, 0.2312], ["Cu", "2i", 0.1844, 0.3122, 0.4042], ["C", "2i", 0.1358, 0.1957, 0.7588], ["C", "2i", 0.161, 0.1816, 0.6496], ["C", "2i", 0.1608, 0.0768, 0.8539], ["C", "2i", 0.2177, 0.4305, 0.1497], ["C", "2i", 0.2194, 0.0391, 0.6409], ["C", "2i", 0.2142, 0.9381, 0.8441], ["C", "2i", 0.2367, 0.4173, 0.0417], ["C", "2i", 0.2444, 0.9185, 0.7399], ["C", "2i", 0.2481, 0.0077, 0.5376], ["C", "2i", 0.2514, 0.1804, 0.2373], ["C", "2i", 0.2598, 0.0615, 0.3406], ["C", "2i", 0.2645, 0.2814, 0.0327], ["C", "2i", 0.2739, 0.1571, 0.1316], ["C", "2i", 0.2948, 0.9212, 0.3372], ["C", "2i", 0.3083, 0.0126, 0.1316], ["C", "2i", 0.3193, 0.8984, 0.2321], ["O", "2i", 0.1257, 0.2966, 0.5637], ["O", "2i", 0.1756, 0.5276, 0.3585], ["O", "2i", 0.1898, 0.6054, 0.5757], ["O", "2i", 0.2261, 0.533, 0.7674], ["O", "2i", 0.4554, 0.4295, 0.6321], ["O", "2i", 0.4584, 0.6764, 0.6089], ["Cl", "2i", 0.2394, 0.7883, 0.9664], ["Cl", "2i", 0.3317, 0.5601, 0.6467]], "relaxed_in": "r²SCAN+rVV10", "starting_structure": "a measured one from the Crystallography Open Database"}, "values": {"mean_charges_e": {"N": -1.32, "H": 0.18, "Cu": 1.21, "C": 0.18, "O": -1.11, "Cl": 1.51}, "charges_of_unlike_sites_e": {"H1": 0.65, "H2": 0.08, "H3": 0.07, "H4": 0.1, "H5": 0.11, "H6": 0.64, "H7": 0.08, "H8": 0.11, "H9": 0.12, "H10": 0.1, "H11": 0.06, "H12": 0.08, "C1": 0.0, "C2": 0.75, "C3": 0.0, "C4": 0.59, "C5": 0.01, "C6": 0.04, "C7": 0.0, "C8": 0.01, "C9": 0.63, "C10": 0.49, "C11": 0.4, "C12": -0.03, "C13": 0.01, "C14": -0.01, "C15": -0.03, "C16": -0.01, "O1": -1.2, "O2": -1.23, "O3": -1.05, "O4": -1.06, "O5": -1.04, "O6": -1.05, "Cl1": -0.28, "Cl2": 3.3}, "mean_basin_volumes_Å3": {"N": 13.2, "H": 5.3, "Cu": 10.2, "C": 10.1, "O": 15.8, "Cl": 17.4}}, "ground_state": {"method": "r²SCAN+rVV10", "program": "our DFT code", "energy_above_hull_meV_per_atom": 440, "magnetic_order": "antiferromagnetic"}, "run_times": {"this_property": ["Our DFT code, r²SCAN+rVV10 single point with Bader charges (78 atoms, 60 k-points, spin-polarised): 5.0 min on 16 vCPUs (Intel Xeon)."]}}